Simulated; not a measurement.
{"formula": "Bi2CoRuO8", "space_group": "Cmmm", "property": "Bader charges", "method": {"name": "r²SCAN+U (U = 2.3 eV on Co), with Bader's analysis of the density", "program": "our DFT code", "known_error": "In our tests on over 100 crystals, our DFT code's and VASP's mean charges of an element differed by 0.01 e in the median, and by about 0.3 e at most, in perchlorates, where our DFT code's match a calculation with all the electrons."}, "notes": ["Sites are numbered by element in the order of the structure's list, and are given only where an element's atoms differ by 0.05 e or more.", "A Bader charge is not an oxidation state: in a salt it's usually smaller, and in an alloy it also counts how the atoms share the space.", "Our own script averages the atoms' charges, and gives any maximum of the density on a bond between two like atoms of a non-metal or metalloid to those atoms.", "The values leave out spin–orbit coupling.", "The remaining notes are on the crystal's structure and ground state.", "The magnetic orders were compared without spin–orbit coupling, which is strong on Ru, and can change which is lowest.", "r²SCAN+U can choose the wrong magnetic order, or give one to a crystal that really has none."], "caution": "The crystal's structure or ground state is in some doubt; see the notes after the results.", "structure": {"cell": {"a": 6.673, "b": 6.637, "c": 6.667}, "sites": [["Bi", "4k", 0, 0, 0.247], ["Co", "2b", 0.5, 0, 0], ["Ru", "2c", 0.5, 0, 0.5], ["O", "4g", 0.2044, 0, 0], ["O", "4h", 0.2072, 0, 0.5], ["O", "8n", 0, 0.3181, 0.2653]], "relaxed_in": "r²SCAN+U (U = 2.3 eV on Co)", "starting_structure": "a calculated one from the Alexandria database"}, "values": {"mean_charges_e": {"Bi": 2.49, "Co": 1.5, "Ru": 2.04, "O": -1.07}, "charges_of_unlike_sites_e": {"O1": -1.12, "O2": -1.07, "O3": -1.03}, "mean_basin_volumes_Å3": {"Bi": 13.5, "Co": 9.4, "Ru": 10.6, "O": 12.6}}, "ground_state": {"method": "r²SCAN+U", "program": "our DFT code", "energy_above_hull_meV_per_atom": 76, "magnetic_order": "antiferromagnetic"}, "notes_on_the_results": {"notes": ["The remaining notes are on the crystal's structure and ground state.", "In its magnetic order, a distortion shifts atoms by up to 0.03 Å, which is averaged out in the structure that is given.", "The crystal has moments on Ru, which has no U, and in our tests on such compounds so narrow a gap in r²SCAN+U was typically a seventh of HSE06's."]}, "run_times": {"this_property": ["Our DFT code, r²SCAN+U single point with Bader charges (24 atoms, 120 k-points, spin-polarised): 41 s on 16 vCPUs (AMD EPYC)."]}}